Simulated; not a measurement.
{"formula": "Ca3Ag2Al7", "space_group": "R-3m", "property": "surface energy and work function", "of": {"face": "(0 1 -1 2)", "termination": "AgAl2, with Ca at 0.22 Å beneath it as cut"}, "method": {"name": "r²SCAN on a slab", "program": "dft", "known_error": "In our r²SCAN tests, work functions were 0.2 eV too low on average and up to 0.7 (37 faces of 16 crystals), and five elements' mean surface energies within 21% of measurement; compounds' are untested."}, "notes": ["The surface stress is rough: in our test on one face of a metal, it went from 0.8 to 1.9 N/m with the mesh and the thickness.", "The cut breaks 22.6 Ca–Al (3.25 to 3.55 Å), 7.5 Ag–Al (2.75 Å), 7.5 Al–Al (2.76 Å), 3.8 Ag–Ag (3.24 Å), 3.8 Ca–Ag (3.23 Å) and 3.8 Ca–Ca (3.46 Å) bonds per nm², for the two new faces together.", "The slab is bare and stoichiometric. A learned potential (PET-OMat) chose its cut and starting positions, from which r²SCAN relaxed it. A reconstruction may have been missed, and no other thickness was tried."], "structure": {"cell": {"a": 5.602, "c": 26.724}, "sites": [["Ca", "3a", 0, 0, 0], ["Ca", "6c", 0, 0, 0.1435], ["Ag", "6c", 0, 0, 0.3355], ["Al", "3b", 0, 0, 0.5], ["Al", "18h", 0.1693, 0.8307, 0.4151]], "relaxed_in": "r²SCAN", "starting_structure": "a measured one from the Crystallography Open Database", "slab": {"atoms": 36, "thickness_A": 13.7, "surface_cell": {"a": 5.6, "b": 9.48, "gamma": 90.0}}}, "values": {"surface_energy_J_per_m2": 0.98, "work_function_eV": 3.59, "tensile_surface_stress_averaged_over_directions_N_per_m": 1.2, "outer_atoms_move_out_from_slab_middle_A": {"Ag": -0.15, "Al": -0.08}}, "ground_state": {"method": "r²SCAN", "program": "dft", "energy_above_hull_meV_per_atom": 0, "magnetic_order": "none"}, "run_times": {"this_property": ["The learned potential PET-OMat, first guess at the structure, which DFT may not use (12 atoms): 8 s on 4 vCPUs (Intel Xeon).", "The learned potential PET-OMat, screening and relaxations of candidate slabs, 3 runs (at most 112 atoms): from 65 s (1 face) to 5.3 min (12 faces) on 16 vCPUs (AMD EPYC), summing to 7.8 min.", "r²SCAN relaxation in a fixed cell, 5 runs (cell with vacuum): from 21 s (24 atoms, 49 k-points, 4 steps) to 83 s (36 atoms, 28 k-points, 4 steps) on 16 vCPUs, summing to 4.8 min.", "r²SCAN single point, 10 runs: from 23 s (12 atoms, 800 k-points) to 2.0 min (48 atoms, 60 k-points, cell with vacuum) on 16 vCPUs, summing to 11 min.", "Together these used 6.2 vCPU-hours.", "These runs were for 5 cuts of its faces together."]}}